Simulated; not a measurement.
{"formula": "Sc3AlO", "space_group": "Cmmm", "property": "optical response and colour of a metal", "method": {"name": "r²SCAN", "program": "dft", "known_error": "In our tests on 21 metals, its reflectance near 633 nm missed the measured one by 4 percentage points in the median, but by 19 to 28 in copper, TiN and AuAl₂, and in an earlier test by 38 in VN."}, "notes": ["The spectrum is that of independent particles, without local fields or spin–orbit coupling. The free electrons' damping isn't calculated, but taken as 0.1 eV. The transitions between bands are smeared by 0.1 eV, and their lifetimes, which would smooth peaks and dips, are left out.", "A reflectance is a flat surface's at normal incidence, and the colour is that of its mirror reflection in daylight. They and ε are means over polarisations. The film is free-standing and has that mean ε, and the sunlight is AM1.5G. The sphere is far smaller than the wavelength, and a value for a range is a mean over photon energy. The dip is the lowest clear local minimum from 390 to 750 nm, and its place is only rough.", "The lowest plasmon is taken as the first energy at which ε₁ rises through zero with an ε₂ under 2, or under 5 if that zero is sharp. The strongest peak of energy loss can lie far higher. Over 8 eV ε₁ often grazes zero, so the plasmon can be many eV wide, and another zero could have counted. Its energy hasn't been tested against measurement."], "values": {"unscreened_plasma_energy_of_free_electrons_eV": 2.61, "least_unscreened_plasma_energy_over_polarisations_eV": 2.48, "polarisation_of_plasmon_and_onset": "none, as they are those of the mean ε", "lowest_plasmon_eV": 9.44, "interband_onset_eV": null, "reflectance_percent": {"450 nm": 51, "550 nm": 51, "633 nm": 51, "650 nm": 50}, "permittivity_at_633_nm": {"ε1": 3.6, "ε2": 19}, "dip_in_reflectance": {"wavelength_nm": 720, "reflectance_percent": 48}, "interband_ε2": {"0.5 eV": 32, "0.75 eV": 27, "1 eV": 22, "1.25 eV": 28, "1.5 eV": 22, "2 eV": 19, "3 eV": 13, "5 eV": 7.2}, "colour_CIELAB": {"L*": 77, "a*": 0, "b*": 0, "C*": 0}, "sunlight_absorbed_by_an_opaque_piece_percent": 48, "daylight_through_a_10_nm_film_percent": 25, "width_of_hyperbolic_range_eV": 0.0, "absorption_of_a_small_sphere_in_water_um2_per_um3": {"400 to 700 nm": 16, "700 to 1350 nm": 5.5}, "mean_interband_ε2_from_800_to_2500_nm": 26}, "structure": {"cell": {"a": 6.167, "b": 12.864, "c": 4.278}, "sites": [["Sc", "4e", 0.25, 0.25, 0], ["Sc", "4g", 0.2481, 0, 0], ["Sc", "4j", 0, 0.1306, 0.5], ["Al", "4j", 0, 0.3725, 0.5], ["O", "4i", 0, 0.1276, 0]], "relaxed_in": "r²SCAN", "starting_structure": "a calculated one from the Alexandria database"}, "ground_state": {"method": "r²SCAN", "program": "dft", "energy_above_hull_meV_per_atom": 45, "magnetic_order": "none"}, "notes_on_the_results": {"notes": ["The free electrons' plasma energy is 2.61 eV (2.7 along a, 2.5 along b and 2.6 along c). The mean ε₁ first rises through zero at 0.42 eV, but with an ε₂ of 39 that is too damped to count as a plasmon. The lowest zero that is sharp, or has little loss, is the plasmon at 9.44 eV.", "Up to 8 eV, the mean ε₂ of the transitions between bands has a local peak of 28 at 1.3 eV. It is already over 1 at 0.3 eV, the lowest energy that is looked at, so no onset is given. A clear window, in which it stays under 1 just above the plasmon, is looked for only where the plasmon lies under 5 eV.", "At 633 nm, by axis, ε is −1.3 + 20i along a, 5.1 + 22i along b and 7.1 + 16i along c. Depending on the polarisation, it reflects 55% along a, 52% along b and 45% along c, a contrast of 10 points.", "The absorption of a small sphere of it in water has no strong, clear peak between 0.5 and 5 eV, but rises to 61 μm² per μm³ by 5 eV. The sphere's plasmon needs ε₁ near −3.5 and a small ε₂.", "From 3.68 eV to 5.14 eV, ε₁ is negative for one polarisation and positive for another, and that is the widest of several such stretches. But to count as hyperbolic it has to be larger in size than ε₂ in both, and no such range is 0.05 eV wide. Within that stretch it comes nearest at 4.76 eV, where ε is 0.52 + 7.1i along a, 1.8 + 7.4i along b and −1.2 + 6.3i along c.", "The remaining notes are on the crystal's structure and ground state.", "The crystal lies 45 meV per atom above another structure of this formula, one from OQMD in space group Pm-3m."]}, "run_times": {"this_property": ["r²SCAN single point with independent-particle optics (10 atoms, 360 k-points, 180-point k-mesh for the optics, 125 bands, k·p interpolation between the k-points): 83 s on 4 vCPUs (AMD EPYC)."]}}